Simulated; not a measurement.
{"material": "amorphous SiO₂/largely crystalline HfO₂ with an oxide layer of 75% V and 25% Be", "family": "dipole layers between amorphous silica and largely crystalline hafnia", "design": {"dopant": "Be", "codopant": "V", "share": 75}, "added_cations_1e14_per_cm2": {"Be": 1.81, "V": 5.44}, "method": "Learned potentials made this structure. NEP89 quenched the two films, and PET-MAD relaxed them, and then, with every mass set to 25 u, melted the middle of the stack at 5000 K, held it at 3200 K for 4.5 ps, cooled it to 1400 K in 9 ps and then to 100 K, and relaxed it. r²SCAN at 500 eV (PAW, Γ point, dipole correction) then relaxed it for up to 12 steps, towards 0.12 eV/Å. Atoms tagged 0 stayed where the potentials put them, and those tagged 2 moved as one body. The undoped stacks' and crystalline oxides' values were calculated beforehand in the DFT code, with the same PAW files. A threshold shift is the vacuum step of a blank, which is the same stack with a layer of HfO₂, less this stack's.", "check_against_measurements": "This method missed its check: for six elements, differences between mean shifts were 0.32 V off, where 0.25 was allowed and predicting no change gives 0.44. That supports a large change's direction, and not its size. The other quantities are unchecked. No measured shift was compared for Be. No measured shift was compared for V.", "limits": "There is no silicon channel, gate metal or fixed charge, and the layer was put at the interface by hand. The potentials have no explicit long-range electrostatics. PET-MAD's energies favour large dipoles more than r²SCAN's do, so it probably exaggerates differences between layers. The slab's free faces can set its gap. The melt's height is fixed by an assumed volume for each oxide, which the added thickness mostly repeats.", "note": "This is one small glass. Its step scatters from glass to glass by 0.6 to 1.2 V, depending on the layer, so only the mean of many is a prediction. A state's shares are as the DFT code divides it among the atoms, and another division would give other shares.", "zero_of_the_shifts": "The blank only adds HfO₂ to HfO₂, which should shift nothing, yet its vacuum step lies 0.26 ± 0.05 V from that of the stack with no layer, for an unknown cause. So the zero of these shifts is unsure by about that much, and those from the blank were mostly more negative than the measured ones.", "threshold_shift_of_all_cells_V": {"mean": 0.0, "standard_error": 0.072, "cells": 127, "mean_from_the_stack_with_no_layer": 0.265}, "r2SCAN": {"vacuum_step_hafnia_less_silica_eV": -2.006, "slab_gap_eV": 1.54, "highest_filled_state_shares": {"Si": 0.03, "O": 0.96, "Hf": 0.0, "V": 0.0, "Be": 0.02}, "lowest_empty_state_shares": {"Si": 0.0, "O": 0.26, "Hf": 0.01, "V": 0.72, "Be": 0.0}, "threshold_shift_V": 0.39, "largest_force_left_eV_per_angstrom": 0.206, "dopants": {"Be": {"effective_coordination_number": 3.05, "oxygen_bond_angstrom": 1.568, "share_of_its_oxygens_on_Si": 0.43, "share_of_its_oxygens_on_Hf": 0.43}, "V": {"effective_coordination_number": 3.87, "oxygen_bond_angstrom": 1.715, "share_of_its_oxygens_on_Si": 0.18, "share_of_its_oxygens_on_Hf": 0.64}}, "Si_O_Si_bridges": 44, "oxygens_on_one_Si": 8, "O_O_bonds": 0}, "structure_from_the_learned_potentials": {"cell_angstrom": [10.5, 10.5, 29.0], "elements": "Si O Si O O O O O O Si O O O O Si Si O Si O Si O O O O Si O Si Si O O Si O O Si Si Si O O O Si O Si O O O Si Si Si Si O O O O O O O O O O O Si Si O O Si O O Si O O O O Hf O O O O O O O O O O O Hf Hf Hf O Hf O O O O O Hf Hf O O Hf O Hf O O O Hf O O O O Hf Hf O O Hf O O O O Hf Hf O O Hf Hf O O Hf O O Hf O O O Hf Hf O O O Hf O Hf O Hf O V O O O O O O V O O O O O O V O Be O O V V O V Be O", "tags": "1110101011001010111000011000011000001001101011011110011011100010000111001111212221121112122211122121222212112221222121112112111221111221122122221111111111111111111111111", "positions_angstrom": [[5.219, 9.662, 11.02], [10.28, 0.872, 9.964], [3.25, 10.324, 13.199], [9.895, 1.526, 5.99], [6.068, 2.304, 12.132], [2.95, 8.216, 5.268], [3.798, 9.385, 11.921], [3.954, 6.67, 8.693], [8.58, 1.688, 11.849], [9.787, 0.676, 11.498], [7.539, 0.433, 5.222], [5.524, 9.154, 5.193], [1.587, 7.509, 11.537], [8.316, 4.594, 7.634], [7.892, 9.153, 11.087], [4.426, 3.384, 8.516], [1.493, 3.327, 13.278], [7.244, 4.144, 8.822], [1.714, 2.384, 10.553], [0.412, 2.685, 6.533], [1.203, 8.597, 7.179], [1.874, 0.763, 8.158], [1.94, 2.366, 6.117], [7.568, 5.185, 9.997], [8.345, 6.144, 11.018], [10.326, 4.081, 5.968], [7.068, 9.426, 5.663], [8.041, 10.284, 8.263], [0.317, 2.795, 8.162], [5.289, 8.525, 9.898], [1.696, 2.131, 12.198], [9.375, 7.399, 7.214], [2.1, 6.208, 6.762], [9.219, 7.242, 5.596], [4.06, 9.236, 5.923], [2.875, 1.327, 6.968], [0.514, 1.04, 12.457], [3.12, 4.274, 8.188], [8.546, 5.795, 5.271], [7.447, 2.026, 12.924], [6.528, 9.432, 11.959], [1.636, 7.568, 5.99], [7.972, 7.655, 10.6], [5.764, 4.244, 8.163], [7.058, 2.708, 9.673], [5.784, 2.16, 10.552], [8.265, 1.59, 6.099], [4.033, 8.261, 8.894], [0.67, 6.867, 10.385], [4.516, 3.047, 10.094], [7.695, 10.13, 9.802], [0.289, 7.352, 5.063], [3.415, 0.221, 5.924], [9.952, 5.965, 10.983], [2.769, 8.876, 9.632], [9.588, 9.929, 7.927], [7.781, 5.928, 12.506], [5.243, 0.629, 10.368], [9.235, 9.679, 11.82], [7.849, 1.303, 7.677], [10.303, 8.498, 7.977], [2.657, 5.803, 8.237], [1.486, 5.934, 9.338], [7.112, 9.356, 7.295], [8.732, 4.411, 6.09], [4.313, 8.902, 7.474], [8.168, 8.371, 5.062], [0.969, 1.708, 9.215], [3.058, 1.314, 12.629], [10.48, 8.063, 9.508], [4.19, 2.051, 7.613], [7.878, 3.098, 5.597], [4.394, 10.067, 18.795], [10.101, 6.693, 17.888], [0.759, 6.025, 20.18], [8.636, 8.919, 16.694], [0.834, 4.354, 23.937], [4.397, 6.023, 20.228], [4.335, 4.355, 23.937], [0.835, 9.604, 23.938], [9.587, 1.945, 21.928], [4.381, 0.797, 20.333], [5.951, 1.134, 18.2], [7.835, 9.603, 23.937], [7.872, 10.343, 18.173], [4.127, 4.776, 18.572], [6.016, 7.334, 19.754], [4.336, 9.603, 23.937], [2.62, 7.473, 19.786], [6.086, 9.921, 22.118], [6.084, 1.948, 21.928], [9.586, 9.92, 22.117], [5.664, 6.373, 17.919], [7.939, 1.883, 16.812], [7.898, 5.16, 14.263], [2.584, 8.453, 23.508], [4.332, 7.163, 23.875], [6.841, 4.229, 16.001], [9.586, 3.204, 23.51], [2.681, 7.86, 15.743], [4.336, 5.788, 22.407], [7.838, 4.354, 23.938], [7.838, 7.162, 23.878], [4.337, 1.914, 23.885], [9.711, 7.417, 19.835], [2.585, 4.672, 22.119], [6.357, 9.072, 18.756], [5.943, 3.632, 18.211], [9.586, 4.668, 22.115], [6.086, 3.203, 23.511], [9.586, 8.452, 23.509], [0.95, 8.593, 20.024], [0.836, 7.162, 23.882], [4.337, 0.541, 22.412], [2.58, 7.199, 21.924], [7.868, 3.339, 20.085], [0.836, 1.913, 23.883], [0.823, 0.856, 20.271], [0.879, 4.766, 18.37], [0.96, 10.093, 18.616], [2.587, 1.951, 21.93], [4.372, 8.559, 20.172], [9.569, 2.344, 19.784], [2.586, 3.205, 23.512], [4.27, 4.838, 16.377], [2.574, 6.092, 18.337], [2.542, 2.238, 19.83], [6.087, 4.671, 22.12], [6.086, 7.196, 21.926], [6.182, 2.332, 19.91], [9.253, 9.2, 19.101], [4.316, 3.338, 20.055], [7.816, 0.796, 20.078], [7.837, 0.538, 22.41], [0.835, 5.79, 22.408], [9.812, 1.023, 18.091], [0.814, 3.409, 20.011], [7.836, 1.912, 23.88], [0.837, 0.54, 22.411], [7.227, 0.741, 13.948], [7.838, 5.787, 22.408], [9.589, 7.196, 21.926], [6.086, 8.453, 23.508], [2.587, 9.924, 22.12], [9.387, 7.462, 16.419], [9.792, 3.533, 17.995], [2.769, 8.915, 18.344], [0.9, 9.693, 16.575], [2.661, 0.837, 18.398], [5.9, 6.299, 14.762], [2.542, 3.569, 18.24], [6.462, 2.665, 16.863], [6.347, 9.987, 16.24], [1.208, 4.599, 16.145], [9.862, 4.881, 14.289], [4.481, 10.232, 14.249], [10.306, 2.471, 15.564], [8.188, 6.405, 15.933], [1.44, 8.717, 15.284], [1.947, 9.666, 13.829], [2.567, 8.514, 11.063], [5.363, 1.936, 15.68], [7.852, 6.582, 20.149], [5.704, 5.633, 16.255], [0.559, 3.792, 14.836], [0.01, 7.608, 15.105], [5.887, 0.402, 14.992], [9.65, 2.288, 17.016], [7.753, 3.274, 13.823]]}, "structure_after_r2SCAN": {"cell_angstrom": [10.5, 10.5, 29.0], "elements": "Si O Si O O O O O O Si O O O O Si Si O Si O Si O O O O Si O Si Si O O Si O O Si Si Si O O O Si O Si O O O Si Si Si Si O O O O O O O O O O O Si Si O O Si O O Si O O O O Hf O O O O O O O O O O O Hf Hf Hf O Hf O O O O O Hf Hf O O Hf O Hf O O O Hf O O O O Hf Hf O O Hf O O O O Hf Hf O O Hf Hf O O Hf O O Hf O O O Hf Hf O O O Hf O Hf O Hf O V O O O O O O V O O O O O O V O Be O O V V O V Be O", "tags": "1110101011001010111000011000011000001001101011011110011011100010000111001111212221121112122211122121222212112221222121112112111221111221122122221111111111111111111111111", "positions_angstrom": [[5.354, 9.669, 11.023], [10.37, 0.858, 9.99], [3.394, 10.466, 13.104], [9.895, 1.526, 5.99], [6.168, 2.392, 12.2], [2.95, 8.216, 5.268], [3.957, 9.391, 11.966], [3.954, 6.67, 8.693], [8.587, 1.625, 11.821], [9.885, 0.723, 11.524], [7.539, 0.433, 5.222], [5.524, 9.154, 5.193], [1.635, 7.521, 11.548], [8.316, 4.594, 7.634], [8.022, 9.187, 11.126], [4.426, 3.384, 8.516], [1.878, 3.444, 13.182], [7.248, 4.182, 8.823], [1.74, 2.501, 10.462], [0.412, 2.685, 6.533], [1.203, 8.597, 7.179], [1.874, 0.763, 8.158], [1.94, 2.366, 6.117], [7.565, 5.271, 9.961], [8.412, 6.142, 11.004], [10.326, 4.081, 5.968], [7.068, 9.426, 5.663], [8.041, 10.284, 8.263], [0.317, 2.795, 8.162], [5.365, 8.55, 9.88], [1.82, 2.246, 12.086], [9.375, 7.399, 7.214], [2.1, 6.208, 6.762], [9.219, 7.242, 5.596], [4.06, 9.236, 5.923], [2.875, 1.327, 6.968], [0.571, 1.261, 12.466], [3.12, 4.274, 8.188], [8.546, 5.795, 5.271], [7.557, 2.053, 12.966], [6.647, 9.447, 11.986], [1.636, 7.568, 5.99], [8.064, 7.676, 10.689], [5.764, 4.244, 8.163], [7.113, 2.772, 9.714], [5.856, 2.218, 10.61], [8.265, 1.59, 6.099], [4.08, 8.263, 8.906], [0.717, 6.892, 10.385], [4.558, 3.044, 10.102], [7.769, 10.116, 9.816], [0.289, 7.352, 5.063], [3.415, 0.221, 5.924], [10.013, 5.949, 10.941], [2.847, 8.889, 9.688], [9.588, 9.929, 7.927], [7.949, 5.832, 12.504], [5.375, 0.665, 10.442], [9.378, 9.707, 11.85], [7.849, 1.303, 7.677], [10.303, 8.498, 7.977], [2.657, 5.803, 8.237], [1.514, 5.942, 9.349], [7.112, 9.356, 7.295], [8.732, 4.411, 6.09], [4.313, 8.902, 7.474], [8.168, 8.371, 5.062], [0.992, 1.728, 9.194], [3.15, 1.344, 12.349], [10.518, 8.081, 9.509], [4.19, 2.051, 7.613], [7.878, 3.098, 5.597], [5.222, 10.248, 18.713], [10.766, 6.868, 17.896], [1.568, 6.232, 20.176], [9.126, 9.057, 16.74], [1.68, 4.591, 23.956], [5.218, 6.248, 20.262], [5.182, 4.591, 23.956], [1.681, 9.84, 23.956], [10.433, 2.182, 21.947], [5.241, 0.995, 20.302], [6.837, 1.321, 18.208], [8.682, 9.839, 23.956], [8.761, 10.537, 18.272], [4.936, 4.994, 18.613], [6.854, 7.555, 19.784], [5.183, 9.839, 23.956], [3.452, 7.682, 19.793], [6.932, 10.157, 22.136], [6.93, 2.184, 21.947], [10.433, 10.156, 22.136], [6.477, 6.573, 17.987], [8.693, 2.062, 16.765], [8.402, 5.161, 14.239], [3.431, 8.689, 23.527], [5.178, 7.399, 23.894], [7.462, 4.351, 15.986], [10.433, 3.44, 23.529], [3.252, 8.073, 15.579], [5.182, 6.024, 22.426], [8.684, 4.59, 23.957], [8.684, 7.398, 23.897], [5.183, 2.15, 23.903], [10.548, 7.604, 19.861], [3.432, 4.908, 22.138], [7.243, 9.29, 18.84], [6.747, 3.805, 18.22], [10.433, 4.904, 22.134], [6.932, 3.439, 23.53], [10.433, 8.688, 23.527], [1.788, 8.789, 20.07], [1.682, 7.398, 23.9], [5.183, 0.777, 22.431], [3.426, 7.435, 21.942], [8.684, 3.537, 20.092], [1.683, 2.149, 23.902], [1.664, 1.071, 20.284], [1.694, 4.943, 18.35], [1.784, 10.27, 18.653], [3.434, 2.187, 21.948], [5.193, 8.771, 20.12], [10.401, 2.566, 19.811], [3.432, 3.441, 23.531], [5.012, 5.1, 16.459], [3.373, 6.286, 18.356], [3.377, 2.43, 19.83], [6.933, 4.907, 22.138], [6.933, 7.432, 21.944], [6.996, 2.53, 19.931], [10.16, 9.405, 19.096], [5.141, 3.552, 20.083], [8.671, 0.995, 20.142], [8.683, 0.774, 22.429], [1.682, 6.026, 22.426], [10.604, 1.24, 18.119], [1.646, 3.626, 20.013], [8.682, 2.148, 23.898], [1.684, 0.777, 22.43], [7.324, 0.788, 14.055], [8.684, 6.024, 22.427], [10.435, 7.432, 21.944], [6.932, 8.689, 23.526], [3.433, 10.16, 22.139], [9.909, 7.58, 16.485], [10.59, 3.725, 18.002], [3.557, 9.106, 18.326], [1.508, 9.808, 16.641], [3.482, 1.034, 18.393], [6.554, 6.514, 14.803], [3.364, 3.764, 18.241], [7.179, 2.776, 16.888], [6.068, 10.056, 16.395], [1.863, 4.768, 16.067], [10.354, 4.966, 14.275], [4.541, 10.71, 14.221], [10.97, 2.612, 15.567], [8.768, 6.47, 15.985], [1.91, 8.853, 15.294], [2.108, 9.82, 13.79], [2.651, 8.51, 11.109], [5.862, 2.162, 15.859], [8.689, 6.797, 20.197], [6.466, 5.862, 16.3], [1.13, 3.946, 14.803], [0.527, 7.692, 15.175], [5.961, 0.576, 15.119], [10.382, 2.474, 17.049], [8.097, 3.274, 13.804]]}, "run_times": ["melt and quench of 2 cells with the learned potential PET-MAD, 64 runs (169 atoms): 3,076 to 5,686 s each on 4 vCPUs (AMD EPYC, Intel Xeon).", "r²SCAN relaxation, 127 runs (169 atoms): 107 to 1,197 s each on 16 vCPUs (AMD EPYC, Intel Xeon).", "HSE06 single point, 4 runs (169 atoms): 589 to 665 s each on 16 vCPUs (AMD EPYC)."]}